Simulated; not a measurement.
{"film": "Cu", "face": "Cu(111)", "precursor": "Cu(dmap)2", "co_reactants": ["SiH(CH3)3"], "abbreviations": {"Hdmap": "1-dimethylamino-2-propanol, C5H13NO", "dmap": "1-dimethylamino-2-propoxide, C5H12NO"}, "about": "A calculated cycle of thermal atomic layer deposition (ALD), in growth on one face of the film itself, so it says nothing of nucleation on another material. Its values are calculated, and use a measurement only where they say so. The precursor and the process may never have been tried, and volatility wasn't calculated. * marks an adsorbed species, (g) a gas and (s) a solid. Formulas show which atoms are joined, and no multiple bonds.", "caveat": "In rev-vdW-DF2's tests of this slab with Cl, CO and an adatom, a finer k-mesh than the energies' moved an energy of adsorption by up to 0.02 eV (1.4%), a wider cell (where the site was the same) by 0.03 eV (2.2%), and more held layers by 0.04 eV (3.0%), where the percentages are of those energies' mean size.", "series": ["Thermal ALD on Cu(111) with SiH(CH3)3, in which the metal's precursor changes", "Thermal ALD on Cu(111) from Cu(dmap)2, in which the co-reactant changes", "Thermal ALD from Cu(dmap)2 and SiH(CH3)3, in which the film or its face changes"], "conditions": "Cu(dmap)2 at 10 Pa for 2 s, then SiH(CH3)3 at 100 Pa for 10 s, each followed by 5 s in vacuum.", "method": {"slab": "The slab was cut from the crystal at rev-vdW-DF2's lattice (a = 3.608 Å), and is 6.2 Å thick, with its lowest 50% of atoms held.", "dft": "Plane-wave PAW DFT in our DFT code. Each adsorbed fragment and each step was calculated alone on a slab about 11 to 14 Å wide. Learned potentials proposed poses and paths, and rev-vdW-DF2 gave the structures and the adsorbates' harmonic vibrations. r²SCAN+rVV10, optB88-vdW and RPBE are single points on those. optB88-vdW is close kin to rev-vdW-DF2, so their agreement shows little. RPBE has no dispersion, and can leave a molecule unbound on those structures, which acts as a false barrier to its landing, so its kinetics means little for bulky precursors.", "network": "The steps were listed by rule: the loss of each ligand, the scissions of small fragments, chosen transfers of H and of ligands, and the ways to volatile products. A step outside that list may be faster. A metal complex or silane that any of our cycles doses is taken only in the pose in which it lands, even where a step makes it on the face. Some have a form that is lower by 0.2 to about 2 eV, so such a step can be far too slow. A larger ligand breaks down only by the one or two routes that a rough search with the learned potential PET-MAD found easiest, and takes H in one order. That choice matters: for one Ru precursor, adding other cycles' carbon fragments cut the growth 7 to 600 times, and the precursor's own deposition thousands of times.", "rates": "Harmonic transition-state theory, on the adsorbates' own modes less a saddle's lowest, with those under 50 cm⁻¹ raised to that, and ideal gases with their full entropy. There's no tunnelling, and equivalent paths count once. Diffusion and a molecule's landing in its adsorbed state are assumed to have no barrier. An atom joins or leaves a solid, with no barrier, as a bare adatom. On a flat face a lone one usually lies well above the solid, so the last ligand may leave more easily at a real step or island. A metal atom can also do so with one of the face's O, as at a kink, and in a further run with one halogen. Either can give etching, which may or may not be real. Where DFT's layers of a compound film's own elements, or of Al or Zn, gather into islands, atoms also pass straight between those and the solids, which can speed etching as well as growth, though a step's values are a lone adatom's. Other atoms first have to leave theirs.", "simulation": "Our own mean-field rate equations, with 15 sites a nm² and nothing fitted to measurements, ran from the clean face for up to 100 cycles. Residues can go on building up for thousands, so even a growth that isn't marked as still changing may later fall, or stop. By-products never return, one with a metal, Si or B but no C or H leaves no faster than its vapour pressure in that functional allows (where it isn't also a reactant, and the calculated solids and 100 Pa of O2 can make it up; RPBE's is often many powers of ten above the others', and can give false etching), and the face keeps its structure. In a cycle, residues stay on top and block the face, and a solid that their chemical potentials favour is only noted. The precursor was also run by itself, on the steps that all its cycles on this face share, and once more with its metal's carbides, nitrides, oxides and phosphides free to grow and one atomic layer of the film within reach. Any carbon of its own can also become graphite, with no barrier, in a third such run, and in no other. In those three its own O, and its N except on a nitride, are crowded as its other fragments are. No other solid has a surface of its own, so the model can miss the growth of an oxide that ends a real window. The cycles ended sooner only where they repeated exactly, or were very slow to integrate. Any others are marked as still changing if their deposit varied by over 5% plus 0.005 atoms a nm² in the last 30, unless they swing. A swing's mean can depend on the time steps. Si or B that nothing takes up stays adsorbed, so its dose limits itself by assumption. Bare foreign adatoms that are under 1e-20 a site name no solid, unless the face also holds islands of them, or bare carbon chains.", "crowding": "A fragment's binding weakens as in DFT's layers of it, or of one with the same two or more atoms other than H, and steeply beyond the densest, which a small cell can make too sharp for a large ligand. Any other, and NH3, is raised by the layer's spreading pressure times its van der Waals footprint, and if it's volatile by at most its binding. Any attraction in DFT's layers is left out, unless single atoms gather into islands. A gas with a calculated vapour pressure counts as volatile above 1e-4 Pa, a sharp switch that can itself start or stop the growth. Only this cycle's own layers lend their curves, so another cycle on this face may crowd the same fragment differently. A molecule that may lie on top of the layer takes almost no room, so one that evaporates slowly can pile up past a layer. A metal complex's saddle is raised as its reactants are, and any other by the mean of its two sides. There are no hydrogen bonds between unlike species, so NH3 and H2O are hindered too much. In 5678 of our rev-vdW-DF2 calculations of a fragment or a saddle in a layer of another, made after this rule was chosen, the mean rise was 0.52 eV, and 0.80 eV by this rule, whose mean error was 0.50 eV (77% of the rises' mean size). 40% of those layers were of O, CO, Cl or F, and 75% on pure metals. A full layer can jam, since a step's products need their whole size in it, which can give a false lack of growth. Growth can be very sensitive to those sizes: making one residue 7% smaller cut one cycle's a hundredfold, and giving fragments that differ only in H their own sizes, in place of one, moved some onsets by over 200 K, in several functionals alike. The model also assumes that H crowds only H, that bare metal atoms crowd only each other, that a co-reactant's own O, N, halogen, Si, B, Al or Zn species crowd only each other (but for O beside a halide or oxide precursor), and that all the rest crowd each other. In DFT's layers those groups do crowd each other. The assumption stands in for a real layer's defects and for reactions on top of it, so the groups' amounts can add up to more than a real face holds. One further run has a single group. Where a layer was calculated in two cells, and its lone fragment binds more strongly in the wider one than in the narrower, that gain is left out, as is any smaller repulsion."}, "checks_against_measurements": ["This model missed our pass mark against published processes (70% of each outcome right, and temperatures within 50 K, better than guessing their median and 75% in order). So did an earlier version, whose cases guided its changes. It ran at its own doses, on flat faces, and is fitted to no case, but wasn't built blind to any. Growth counted, self-limited or not, at any temperature that the paper tried, unless one foreign solid stayed favoured. The figures are rev-vdW-DF2's. Its new cases are too few for a pass. Of 6 processes that grew the metal, it grew it in 3, but all of those are just old cases with one more dose. In 6 that grew an oxide or a nitride, it grew no metal, but nothing else either. For 7 precursors, its temperatures of decomposition were a mean 219 K from the published ones (42% of the absolute temperature; +162 K with its sign), or 120 K (23%; +40 K) if their carbon can become graphite, against 85 K for guessing their median. Many of the published ones are only upper bounds, and one is disputed. On the old cases, which are no test of the changes, it grew the metal in 19 of the 24 that did (RPBE in 4, and rev-vdW-DF2 in 2 if every adsorbate crowds every other), and wrongly in 3 of the 11 that didn't. It was off by 78 K (16%; +58 K) in 18 lowest reported temperatures of growth, against 47 K for guessing, and by 267 K (50%; +255 K) in 8 of decomposition, or 126 K (24%; +37 K) with graphite, against 86 K. Temperatures outside 50 to 650 °C count as those ends, and without graphite 9 of the 15 precursors didn't decompose below 650 °C. Most of the processes that grew the metal burn the ligands of Ru, Rh or Ir, and none confirms the model's growth from a chloride, or of a silicide or an aluminide.", "The model also missed our pass mark on published processes for Co, Cu, Ni, Pt, W and four nitrides, with no silicide or aluminide among them. They were listed beforehand, but the model was then changed after runs on closely related cycles, and a few weren't calculated. In rev-vdW-DF2 it grew the metal in 13 of 15 that did (7 if every adsorbate crowds every other, and 4 in RPBE), though two of those were only a Cu precursor's own decomposition. The count stayed at 13 until more of nitrogen's steps were added, which made it 14, but that came after these results had been seen, so the gain is no test. It grew the metal in just 2 of 12 more that had been set aside as poorer tests. It grew a conducting nitride in 2 of 10 that did, and only from 450 °C. Of 28 that gave an oxide, another nitride or nothing, it wrongly grew the conductor in 11 (4 with that crowding), and nothing in 14. With O₂ or O₃ as the only co-reactant, all 12 processes of Co, Cu, Ni and W really gave oxides, but it gave the metal in 7. It was off by a mean 122 K (23% of the absolute temperature; +89 K with its sign) in 11 lowest reported temperatures of growth, most of all on the nitrides, against 79 K for guessing their median. In 11 temperatures of decomposition, many only bounds and none on Cu or Ni, it was off by 264 K (51%; +264 K), or 135 K (26%; +84 K) with graphite, against 66 K. Those figures count as 650 °C the 2 that didn't grow below that, and the 7 that didn't decompose (1 with graphite).", "Against the tabulated enthalpies of 26 whole reactions of 12 precursors (halides, carbonyls and RuO₄), for each molecule of precursor, the mean absolute error was 1.57 eV (47% of the mean size) in rev-vdW-DF2, 1.59 (47%) in r²SCAN+rVV10, 1.94 (57%) in optB88-vdW and 1.76 (52%) in RPBE. Every one was too far uphill in every method, so the methods' spread doesn't show this error. VASP repeated three of them in all but RPBE, and was a further 0.05 to 0.36 eV uphill (2% to 13% of the error). In rev-vdW-DF2, 93 differences between them of over 0.3 eV (5.1 on average) were 15% off, and 95% had the right sign. So rev-vdW-DF2 missed our pass mark (0.5 eV and 15%). For 3 that burn two precursors' ligands, the mean absolute error was 5.53 eV (8.9% of the mean size) in rev-vdW-DF2, 4.46 (7.1%) in r²SCAN+rVV10, 5.67 (9.1%) in optB88-vdW and 4.88 (7.8%) in RPBE. So rev-vdW-DF2 missed our pass mark (the same).", "Against 15 barriers of small molecules on Ru, Rh, Ir and NiAl, derived from measurements (three are those of functionals that match molecular beams, one of them RPBE), the mean absolute error was 0.41 eV (46% of the mean size) in rev-vdW-DF2, 0.50 (55%) in r²SCAN+rVV10, 0.35 (39%) in optB88-vdW and 0.16 (18%) in RPBE. On average rev-vdW-DF2 put the 7 from the gas 0.56 eV (77%) too low, the 5 splittings on the surface 0.29 eV (31%) too low and the 3 recombinations 0.28 eV (22%) too high. In rev-vdW-DF2, 29 differences between them of over 0.2 eV (0.87 on average) were 58% off, and 86% had the right sign. So rev-vdW-DF2 missed our pass mark (0.2 eV and 25%, with differences under 50% off and 85% right in sign). RPBE met it. Trends between faces are barely tested. No measured case had a halogen, a precursor or a large ligand, or was on Mo or a silicide.", "Against 9 binding energies of H, O and small molecules on Ru, Rh and Ir, derived from measurements, the mean absolute error was 0.33 eV (29% of the mean size) in rev-vdW-DF2, 0.49 (43%) in r²SCAN+rVV10, 0.33 (29%) in optB88-vdW and 0.29 (25%) in RPBE. In rev-vdW-DF2, all of them were too strong. RPBE's error is mostly that of NH₃ and two alkanes, which it binds too weakly or not at all. In rev-vdW-DF2, 7 differences between them of over 0.2 eV (0.61 on average) were 25% off, and 100% had the right sign. So rev-vdW-DF2 missed our pass mark (0.2 eV and 25%, with differences under 50% off and 85% right in sign). Trends between faces are barely tested. No measured case had a halogen, a precursor or a large ligand, or was on Mo or a compound."], "this_network": {"fragments": 107, "steps": {"with a saddle": 163, "with no saddle on their lowest proposed path": 1, "with an estimated top": 5, "left out for want of a value": 1}, "layers": 20, "left_out": ["SiH3OCH(CH2N(CH3)2)(CH3)* → dmap* + SiH3*"]}, "how_steps_are_given": "Each functional's list is the reaction energy and the barrier (electronic, in eV), and log10 of the rate constant per second at 200, 300 and 400 °C. All are for the bare face, and count from reactants that lie apart, so crowding changes them. A rate is the constant times each reactant's coverage, and a landing's is for one site at its dose's pressure. The bonds and the prefactor are rev-vdW-DF2's, and the prefactor goes with the electronic barrier at 300 °C. The lists of fastest steps rank only scissions, chosen transfers and desorption, and not additions or most other reverse steps, which may be faster.", "cycle": {"simulation": "rev-vdW-DF2's at 50 °C", "outcome": "unlimited growth", "its last cycle's balance for each Cu atom, to two figures, without traces but with side reactions, which an endless supply of gas can make huge": "Cu(dmap)2(g) → Cu(s) + 0.32 Hdmap(g) + 1.7 CH3N(CH3)CH2C(CH3)O(g) + 0.68 H2(g)", "route": "One closed route along that cycle's net flows, for one unit of Cu. Others run beside it, so its net reaction needn't be the balance. On balance this route takes up no SiH(CH3)3.", "net": {"reaction": "Cu(dmap)2(g) → Cu(s) + 2 CH3N(CH3)CH2C(CH3)O(g) + H2(g)", "electronic energy, and free energy at 200, 300 and 400 °C with each gas at 1 bar, in eV": {"rev-vdW-DF2": [0.31, -1.78, -2.15, -2.52], "r²SCAN+rVV10": [0.69, -1.4, -1.77, -2.14], "optB88-vdW": [0.39, -1.7, -2.07, -2.44], "RPBE": [-0.35, -2.44, -2.81, -3.18]}, "agreement": "The functionals agree on the sign at 300 °C, where they differ by up to 1.04 eV, or 47% of its mean size.", "by_other_methods": {"about": "Enthalpy at 298 K, partly from measurement. The gases and the solid's free atoms are in each method, in Gaussians, with rev-vdW-DF2's vibrations. The atoms condense by their elements' measured enthalpies of sublimation (CRC Handbook, 2000), and a compound forms from its elements in rev-vdW-DF2. It has no spin–orbit coupling, whose lowering of a heavy atom would put deposition further downhill. No rate or simulation uses it. Against the tabulated enthalpies of 12 reductions of gaseous halides and oxides by H₂, the mean absolute error was 0.46 eV (20% of the mean size) in ωB97M-V, 0.55 (23%) in ωB97M(2) and 0.35 (15%) in CCSD(T). So ωB97M-V missed our pass mark (0.5 eV and 15%). On the 26 reactions by which the slabs' methods were checked, the mean absolute error was 0.72 eV (21% of the mean size) in ωB97M-V, 0.85 (25%) in ωB97M(2) and 0.32 (9.4%) in CCSD(T). On the 3 that burn ligands, the mean absolute error was 1.68 eV (2.7% of the mean size) in ωB97M-V, 1.68 (2.7%) in ωB97M(2) and 0.32 (2.1%) in CCSD(T) (on the 1 that gave a value). No scored case had Rh or Ir.", "enthalpy_at_25_°C_eV": {"ωB97M-V": 0.3, "ωB97M(2)": 0.35}}}, "doses": [{"dose": "Cu(dmap)2", "sum": "Cu(dmap)2(g) → Cu(s) + 2 CH3N(CH3)CH2C(CH3)O(g) + H2(g)", "steps": [{"step": "Cu(dmap)2(g) → Cu(dmap)2*", "rev-vdW-DF2": [-2.25, 0.0, 3.7, 3.7, 3.6], "r²SCAN+rVV10": [-2.65, 0.0, 3.7, 3.7, 3.6], "optB88-vdW": [-2.51, 0.0, 3.7, 3.7, 3.6], "RPBE": [0.02, 0.02, -2.1, -1.9, -1.8]}, {"step": "Cu(dmap)2* → Cu(CH3N(CH3)CH2C(CH3)O)(dmap)* + H*", "times": "2", "rev-vdW-DF2": [0.14, 0.81, 6.4, 7.6, 8.5], "r²SCAN+rVV10": [0.08, 0.78, 6.6, 7.8, 8.7], "optB88-vdW": [0.21, 0.86, 5.8, 7.1, 8.1], "RPBE": [-0.06, 0.95, 4.8, 6.4, 7.4], "bonds_at_the_saddle": "C–H 1.72 Å", "log10_prefactor": 14.7}, {"step": "Cu(CH3N(CH3)CH2C(CH3)O)(dmap)* → Cu(dmap)* + CH3N(CH3)CH2C(CH3)O*", "times": "2", "note": "Its lowest proposed path had no saddle. Any further barrier is the height of a pose on that path over the lowest one.", "rev-vdW-DF2": [0.1, 0.14, 11.6, 11.9, 12.1], "r²SCAN+rVV10": [0.0, 0.1, 12.1, 12.5, 12.7], "optB88-vdW": [0.13, 0.13, 11.3, 11.6, 11.9], "RPBE": [0.32, 0.37, 9.3, 10.0, 10.5], "log10_prefactor": 13.2}, {"step": "Cu(dmap)* → Cu* + dmap*", "rev-vdW-DF2": [0.28, 0.6, 7.0, 8.0, 8.8], "r²SCAN+rVV10": [0.29, 0.63, 6.6, 7.7, 8.5], "optB88-vdW": [0.26, 0.57, 7.2, 8.2, 8.9], "RPBE": [0.52, 0.63, 6.7, 7.8, 8.5], "bonds_at_the_saddle": "Cu–N 3.01 Å", "log10_prefactor": 13.3}, {"step": "Cu(dmap)* + dmap* → Cu(dmap)2*", "rev-vdW-DF2": [0.47, 0.73, 5.4, 6.7, 7.6], "r²SCAN+rVV10": [0.74, 0.88, 3.7, 5.3, 6.5], "optB88-vdW": [0.4, 0.66, 6.1, 7.3, 8.1], "RPBE": [0.17, 0.76, 5.1, 6.4, 7.4], "bonds_at_the_saddle": "Cu–O 2.57 Å", "log10_prefactor": 13.1}, {"step": "CH3N(CH3)CH2C(CH3)O* → CH3N(CH3)CH2C(CH3)O(g)", "times": "2", "rev-vdW-DF2": [0.86, 0.86, 9.5, 10.9, 11.9], "r²SCAN+rVV10": [1.2, 1.2, 5.9, 8.0, 9.4], "optB88-vdW": [1.0, 1.0, 8.0, 9.7, 10.9], "RPBE": [-0.52, 0.0, 13.0, 13.1, 13.1], "log10_prefactor": 18.5}, {"step": "2 H* → H2*", "rev-vdW-DF2": [0.37, 0.91, 4.5, 6.2, 7.4], "r²SCAN+rVV10": [0.67, 1.01, 3.6, 5.4, 6.7], "optB88-vdW": [0.27, 0.94, 4.3, 6.0, 7.2], "RPBE": [0.19, 0.94, 4.3, 6.0, 7.2], "bonds_at_the_saddle": "H–H 1.00 Å", "log10_prefactor": 14.2}, {"step": "H2* → H2(g)", "rev-vdW-DF2": [0.04, 0.04, 11.2, 11.1, 11.0], "r²SCAN+rVV10": [0.05, 0.05, 11.1, 11.1, 11.0], "optB88-vdW": [0.05, 0.05, 11.1, 11.0, 11.0], "RPBE": [-0.02, 0.0, 11.9, 11.6, 11.5], "log10_prefactor": 11.4}, {"step": "Cu* → Cu(s)", "reaction_energy_eV": {"rev-vdW-DF2": -0.81, "r²SCAN+rVV10": -0.97, "optB88-vdW": -0.76, "RPBE": -0.7}}]}]}, "competing_reactions": {"fastest_steps_of_each_reactant_and_ligand": {"Cu(dmap)2*": [{"step": "Cu(dmap)2* → Cu(dmap)* + dmap*", "rev-vdW-DF2": [-0.47, 0.26, 9.4, 9.9, 10.2], "r²SCAN+rVV10": [-0.74, 0.14, 10.6, 10.9, 11.1], "optB88-vdW": [-0.4, 0.27, 9.3, 9.8, 10.2], "RPBE": [-0.17, 0.59, 5.8, 6.9, 7.7], "bonds_at_the_saddle": "Cu–O 2.57 Å", "log10_prefactor": 12.1}, {"step": "Cu(dmap)2* → Cu(CH3N(CH3)CH2C(CH3)O)(dmap)* + H*", "values": "as above"}, {"step": "Cu(dmap)2* + H* → Cu(dmap)* + Hdmap*", "note": "Its top is the highest of several saddles.", "rev-vdW-DF2": [-0.18, 0.75, 6.0, 7.3, 8.2], "r²SCAN+rVV10": [-0.1, 0.9, 4.3, 5.9, 7.1], "optB88-vdW": [-0.13, 0.77, 5.6, 7.0, 8.0], "RPBE": [-0.28, 0.86, 4.8, 6.3, 7.4], "bonds_at_the_saddle": "Cu–O 1.95 Å, O–H 1.49 Å", "log10_prefactor": 13.8}, {"step": "Cu(dmap)2* → Cu(dmap)2(g)", "rev-vdW-DF2": [2.25, 2.25, -5.4, -1.3, 1.5], "r²SCAN+rVV10": [2.65, 2.65, -9.7, -4.8, -1.5], "optB88-vdW": [2.51, 2.51, -8.2, -3.6, -0.4], "RPBE": [-0.02, 0.0, 13.0, 13.1, 13.1], "log10_prefactor": 18.4}], "SiH(CH3)3*": [{"step": "SiH(CH3)3* → SiH(CH3)3(g)", "rev-vdW-DF2": [0.54, 0.54, 10.0, 10.9, 11.4], "r²SCAN+rVV10": [0.7, 0.7, 8.4, 9.5, 10.3], "optB88-vdW": [0.63, 0.63, 9.1, 10.1, 10.8], "RPBE": [-0.19, 0.0, 13.0, 13.1, 13.1], "log10_prefactor": 15.6}, {"step": "SiH(CH3)3* → Si(CH3)3* + H*", "rev-vdW-DF2": [-0.15, 0.28, 9.6, 10.0, 10.2], "r²SCAN+rVV10": [-0.37, 0.18, 10.6, 10.8, 11.0], "optB88-vdW": [-0.05, 0.35, 8.7, 9.3, 9.7], "RPBE": [0.16, 0.52, 6.9, 7.8, 8.4], "bonds_at_the_saddle": "Si–H 1.89 Å", "log10_prefactor": 12.4}, {"step": "SiH(CH3)3* → SiH(CH3)2* + CH3*", "note": "Its top isn't a converged saddle, but is held where a learned potential's was.", "rev-vdW-DF2": [0.53, 1.16, -0.5, 1.5, 3.0], "r²SCAN+rVV10": [0.23, 0.94, 1.7, 3.4, 4.6], "optB88-vdW": [0.69, 1.3, -2.0, 0.3, 1.9], "RPBE": [0.96, 1.68, -6.1, -3.1, -0.9], "log10_prefactor": 11.7}], "dmap*": [{"step": "dmap* → CH3N(CH3)CH2C(CH3)O* + H*", "rev-vdW-DF2": [0.72, 1.18, 2.8, 4.7, 6.1], "r²SCAN+rVV10": [0.82, 1.28, 1.8, 3.8, 5.3], "optB88-vdW": [0.74, 1.22, 2.4, 4.4, 5.8], "RPBE": [0.42, 1.1, 3.7, 5.4, 6.7], "bonds_at_the_saddle": "C–H 1.68 Å", "log10_prefactor": 15.1}]}, "the_precursor_alone": {"about": "One dose and purge of the precursor on the clean face at 400 °C, in rev-vdW-DF2's simulation.", "gases_given_off_less_taken_up_per_nm2": {"CH3N(CH3)CH2C(CH3)O(g)": 250000, "Cu(dmap)2(g)": -120000, "H2(g)": 120000, "Hdmap(g)": 360}, "left_on_each_nm2": {}, "one_of_its_routes": "Cu(dmap)2(g) → Cu(s) + 2 CH3N(CH3)CH2C(CH3)O(g) + H2(g)", "steps": [{"step": "Cu(dmap)2(g) → Cu(dmap)2*", "values": "as above"}, {"step": "Cu(dmap)2* → Cu(dmap)* + dmap*", "values": "as above"}, {"step": "Cu(dmap)* → Cu* + dmap*", "values": "as above"}, {"step": "dmap* → CH3N(CH3)CH2C(CH3)O* + H*", "times": "2", "values": "as above"}, {"step": "CH3N(CH3)CH2C(CH3)O* → CH3N(CH3)CH2C(CH3)O(g)", "times": "2", "values": "as above"}, {"step": "2 H* → H2*", "values": "as above"}, {"step": "H2* → H2(g)", "values": "as above"}, {"step": "Cu* → Cu(s)", "values": "as above"}]}, "by_thermodynamics": {"about": "Each reactant's most favourable overall reaction by itself or with the film, whatever its rate, among the calculated solids and this network's gases, by rev-vdW-DF2's free energy at 300 °C.", "Cu(dmap)2": {"reaction": "Cu(dmap)2(g) → Cu(s) + 3 C(s) + CO2(g) + N2(g) + 6 CH4(g)", "electronic energy, and free energy at 200, 300 and 400 °C with each gas at 1 bar, in eV": {"rev-vdW-DF2": [-3.91, -9.41, -10.43, -11.43], "r²SCAN+rVV10": [-3.74, -9.24, -10.25, -11.26], "optB88-vdW": [-3.98, -9.49, -10.5, -11.51], "RPBE": [-5.63, -11.13, -12.14, -13.15]}, "agreement": "The functionals agree on the sign at 300 °C, where they differ by up to 1.89 eV, or 17% of its mean size."}, "SiH(CH3)3": {"reaction": "SiH(CH3)3(g) → SiC(s) + H2(g) + 2 CH4(g)", "electronic energy, and free energy at 200, 300 and 400 °C with each gas at 1 bar, in eV": {"rev-vdW-DF2": [-0.45, -1.55, -1.74, -1.93], "r²SCAN+rVV10": [-0.39, -1.49, -1.69, -1.88], "optB88-vdW": [-0.4, -1.51, -1.7, -1.89], "RPBE": [-0.05, -1.16, -1.35, -1.54]}, "agreement": "The functionals agree on the sign at 300 °C, where they differ by up to 0.39 eV, or 24% of its mean size."}}, "decomposition_in_the_gas": {"method": "Single points in Gaussian bases in our DFT code, on PBE0-D3(BJ) structures, for the single steps that a search with the learned potential OrbMol-v2 found likeliest. Saddles have transition-state theory's rates, and bonds that break without one a ceiling, from rejoining at every collision. The rates are for 10 Pa of the vapour in 100 Pa of N2, and are forward ones alone, so less is lost where the products rejoin. Surfaces, chains and routes of several steps aren't counted, and can be far faster. Against 5 measured rates of silanes' and aluminium alkyls' eliminations at high pressure, the rates were off by a mean factor of 18.1 in ωB97M-V, 19.8 in PBE0-D3(BJ) and 86.0 in r²SCAN-D4. As free-energy barriers, in ωB97M-V, 8 differences between them of over 0.2 eV (0.68 on average) were 29% off, and 100% had the right sign. So ωB97M-V missed our pass mark (tenfold, with differences under 50% off and 85% right in sign). No transition metal's rate was checked, nor the slowing at low pressure. These rates aren't in the simulation.", "Cu(dmap)2": {"fastest_at_400_°C": "Cu(dmap)2 → CuH(dmap) + CH3N(CH3)CH2C(CH3)O", "log10 of the calculated channels' forward rate per second at 200, 300 and 400 °C": {"ωB97M-V": [-3.4, -0.4, 1.7], "PBE0-D3(BJ)": [-2.5, 0.4, 2.4], "r²SCAN-D4": [-1.3, 1.3, 3.2], "ωB97M(2)": [-3.2, -0.2, 1.9]}}, "SiH(CH3)3": {"fastest_at_400_°C": "SiH(CH3)3 → Si(CH3)2 + CH4", "log10 of the calculated channels' forward rate per second at 200, 300 and 400 °C": {"ωB97M-V": [-21.5, -15.3, -10.8], "PBE0-D3(BJ)": [-20.0, -14.0, -9.5], "r²SCAN-D4": [-19.3, -13.0, -8.4], "ωB97M(2)": [-22.0, -15.7, -11.0], "CCSD(T)": [-21.1, -14.9, -10.3]}}}}, "simulated_growth": {"about": "Simulated every 25 °C. Growth is the metal's atoms a nm² in the last cycle, and counts from 0.15. It's unlimited, as in chemical vapour deposition, if it's over 30 or if a dose of the precursor by itself still deposits over a quarter as much after 200 to 1,900 s of it, on the shared steps, which lack any traps or routes that this cycle's add. That deposit may then still be changing, by tenfold or more. What one reactant deposits otherwise is named at about that share, and etching is a net loss of the metal. Such rates assume an endless supply of gas. Self-limited growth needn't be saturated, since the cycle may clear the residues that stop a reactant by itself. A window is where growth is self-limited, the metal's share of the deposit is within 9 at.% of the film's, the precursor doesn't go on depositing with its residues, and no foreign solid is named. One is named only if it's favoured at the end of every dose (in unlimited growth, of the precursor's), among the elements and the incomplete set of compounds, nearly all binary, that were calculated. The face also has to hold over one atom a nm² of each of its foreign elements, even if only in whole ligands, so a solid may be favoured within a window too. Of several, the one that gains most for each of its atoms is named, though another may be more stable. All four functionals put every checked deposition from a halide, a carbonyl or RuO4 too far uphill, by about half of its enthalpy's mean size, so a lack of growth, or etching, may be false even where they agree.", "doubt": "Its outcome depends on steps whose tops weren't found. Published ALD with this precursor runs at 80 to 175 °C, so any deposition by itself there, and the unlimited growth that follows from it, are probably false. As the precursor lands, a ligand already lets go of much of its hold on the metal, so its binding includes that, and its first barriers aren't those of the whole molecule. Whether a search finds such a form is partly chance, and can make similar precursors' binding differ by over 2 eV. The precursor's carbon has no sink in the model's main runs, so any that stays shuts the face, and limits the growth by assumption. A lack of deposition by the precursor alone, or a window's upper end, is therefore no sign that it's stable. In the other limit, if its carbon can also become graphite with no barrier, which may be too easy, the precursor alone first goes on depositing at 50 °C in rev-vdW-DF2. Only bare C atoms and chains become graphite, so any other fragments can jam the face, and delay that by over 100 K.", "rev-vdW-DF2": {"outcomes": {"50 to 375 °C": "unlimited growth", "400 to 650 °C": "unlimited growth, with solid Cu15Si4 favoured"}, "°C": [100, 150, 200, 250, 300, 350, 400], "Cu in a cycle": [1000, 2500, 14000, 65000, 130000, 130000, 120000], "Cu from the precursor alone, with no sink for its carbon": [1000, 2500, 14000, 65000, 130000, 130000, 120000], "Cu from the precursor alone, if its residues can form solids, and its carbon graphite, with no barrier": [1000, 2500, 14000, 65000, 130000, 130000, 120000], "C left in broken ligands by its first dose": [0, 0, 0, 0, 0, 0, 0]}, "r²SCAN+rVV10": {"outcomes": {"50 to 250 °C": "unlimited growth", "275 to 350 °C": "unlimited growth, with solid C favoured", "375 °C": "unlimited growth, with solid SiC favoured", "400 to 625 °C": "unlimited growth, with solid C favoured", "650 °C": "unlimited growth, with solid Si favoured"}, "°C": [100, 150, 200, 250, 300, 350, 400], "Cu in a cycle": [320, 720, 5400, 21000, 82000, 130000, 120000], "Cu from the precursor alone, with no sink for its carbon": [330, 760, 5400, 22000, 82000, 130000, 120000], "Cu from the precursor alone, if its residues can form solids, and its carbon graphite, with no barrier": [330, 760, 5400, 22000, 82000, 130000, 120000], "C left in broken ligands by its first dose": [0, 0.13, 0.042, 0.024, 0.014, 0.0089, 0.43]}, "optB88-vdW": {"outcomes": {"50 to 550 °C": "unlimited growth", "575 to 650 °C": "unlimited growth, with solid Cu15Si4 favoured"}, "°C": [100, 150, 200, 250, 300, 350, 400], "Cu in a cycle": [88, 910, 8300, 38000, 120000, 130000, 120000], "Cu from the precursor alone, with no sink for its carbon": [88, 910, 8300, 38000, 120000, 130000, 120000], "Cu from the precursor alone, if its residues can form solids, and its carbon graphite, with no barrier": [88, 910, 8300, 38000, 120000, 130000, 120000], "C left in broken ligands by its first dose": [0, 0, 0, 0, 0, 0, 0]}, "RPBE": {"outcomes": {"50 to 400 °C": "no growth of Cu", "425 to 650 °C": "no growth of Cu, with solid Cu15Si4 favoured"}, "°C": [100, 150, 200, 250, 300, 350, 400], "Cu in a cycle": [0, 0, 0, 0, 0, 0, 0], "Cu from the precursor alone, with no sink for its carbon": [0, 0, 0, 0, 0, 0, 0], "Cu from the precursor alone, if its residues can form solids, and its carbon graphite, with no barrier": [0, 0, 0, 0, 0, 0, 0], "C left in broken ligands by its first dose": [0, 0, 0, 0, 0, 0, 0], "at_400_°C_where_the_cycles_give_no_growth": {"left_on_each_nm2": {"Si*": 0.52}, "most_limiting_step": "Cu(dmap)2* → Cu(dmap)* + dmap*, in the dose and purge of Cu(dmap)2. Its barrier on the bare face is 0.59 eV. Made ten times faster both ways, it raises the growth a few cycles later from 2.9e-06 to 2.1e-05, the most of 15 tried that pile up no residue. Over the last 20 of 200 more cycles the mean growth is 2.1e-05 with that haste, and 2.9e-06 without."}}, "rev-vdW-DF2, if every adsorbate crowds every other": {"50 to 400 °C": "unlimited growth", "425 to 650 °C": "no growth of Cu, with solid Si favoured"}}, "one_simulated_cycle": {"about": "Cycle 100 of rev-vdW-DF2's simulation at 50 °C, on each nm². Only the largest amounts are given.", "doses": [{"dose": "Cu(dmap)2", "gases_given_off_less_taken_up": {"CH3N(CH3)CH2C(CH3)O(g)": 2600, "Cu(dmap)2(g)": -1600, "H2(g)": 1000, "Hdmap(g)": 490, "SiH(CH3)3(g)": 1.6}, "left_after_its_purge": {"dmap*": 2.0, "H*": 0.87, "Si(CH3)2(OCH(CH2N(CH3)2)(CH3))*": 0.077}}, {"dose": "SiH(CH3)3", "gases_given_off_less_taken_up": {"SiH(CH3)3(g)": -1.6, "H2(g)": 1.3, "CH3N(CH3)CH2C(CH3)O(g)": 0.24}, "left_after_its_purge": {"dmap*": 1.8, "Si(CH3)3*": 1.6, "Si(CH3)2(OCH(CH2N(CH3)2)(CH3))*": 0.078}}]}, "simulated_window_up_to_400_°C": {"rev-vdW-DF2": "none", "r²SCAN+rVV10": "none", "optB88-vdW": "none", "RPBE": "none", "agreement": "No functional has one.", "rev-vdW-DF2, if every adsorbate crowds every other": "none", "rev-vdW-DF2, if the steps whose tops weren't found have no barrier": "none"}}